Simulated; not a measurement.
{"formula": "Ni2ZnP", "space_group": "Pnma", "property": "orbital make-up of the electronic states", "method": {"name": "r²SCAN, with Löwdin's projections of the states", "program": "our DFT code", "known_error": "In our tests on 61 crystals, our DFT code and VASP agreed within 0.05 eV on a centre and 1 point on a share nine times in ten, but another choice of orbitals often changes a share by 10 to 60% of itself, and typically moves a centre by 0.1 eV, or by 0.3 for an early metal's d and 0.7 for a metal's p."}, "notes": ["Our DFT code projects the states on free atoms' orbitals, made orthogonal by Löwdin's method, and our own script averages over energy, so counts and shares are approximate.", "A shell's centre is the mean energy of the middle 80% of its filled states, over all its element's atoms, and its marks are the means around their 10% and 90% points. Its count includes its share of the bonds, so a formally empty shell has one too.", "In our tests against measurement (in arXiv:1505.05245 and arXiv:2007.11150), r²SCAN put the d states of Zn and Cd 1.6 to 3.2 eV too high.", "Energies are from the Fermi level, and states are counted down to −12 eV, or −17 for Zn 3d and P 3p. A shell may have gaps between its marks, so its centre is a mean and needn't be a level. Weight in a distant band can pull a mark far out, and the centre too.", "Densities of states are of both spins, and are converged to about 5%, except beside narrow peaks and in dips. Those at the Fermi level are averaged over about 0.1 eV, so beside a steep edge they take in its tail.", "The rest of the states lies in shells that aren't named, such as most elements' outer s, or in no orbital, as between the atoms. Most metals' empty p shells aren't projected on, so their neighbours' counts and shares take in part of that weight."], "values": {"filled_shells": {"Ni 3d": {"electrons_per_atom": 8.9, "centre_eV": -2.37, "lower_mark_eV": -4.4, "upper_mark_eV": -1.1}, "Zn 3d": {"electrons_per_atom": 10.0, "centre_eV": -7.67, "lower_mark_eV": -8.1, "upper_mark_eV": -7.0}, "P 3p": {"electrons_per_atom": 4.0, "centre_eV": -5.52, "lower_mark_eV": -8.2, "upper_mark_eV": -1.6}}, "states_at_the_fermi_level_per_eV_per_atom": 0.26, "mean_states_per_eV_per_atom_in_ranges_from_the_fermi_level": {"−1.5 to 0 eV": 0.79, "−0.3 to 0 eV": 0.31, "0 to 0.3 eV": 0.29, "0 to 1.5 eV": 0.28}, "shares_at_the_fermi_level_percent": {"Ni 3d": 58, "P 3p": 20, "Zn 3d": 1, "the rest": 21}, "states_at_the_fermi_level_per_eV_per_atom_of_its_element": {"Ni 3d": 0.3, "Zn 3d": 0.007, "P 3p": 0.21}}, "structure": {"cell": {"a": 5.739, "b": 6.275, "c": 5.3}, "sites": [["Ni", "8d", 0.2004, 0.0499, 0.0818], ["Zn", "4c", 0.0121, 0.25, 0.6654], ["P", "4c", 0.3707, 0.25, 0.3759]], "relaxed_in": "r²SCAN", "starting_structure": "a calculated one from the Alexandria database"}, "ground_state": {"method": "r²SCAN", "program": "our DFT code", "energy_above_hull_meV_per_atom": 30, "magnetic_order": "none"}, "notes_on_the_results": {"notes": ["Within 1.5 eV of the Fermi level the density of states, per eV and atom and averaged over about 0.1 eV, is highest (2.18) at the lower end of that range. Within 1.5 eV of the Fermi level it is lowest (0.25) at +0.75 eV."]}, "run_times": {"this_property": ["Our DFT code, r²SCAN single point with density of states (16 atoms, 252 k-points, 1,716-point k-mesh for the density of states): 57 s on 16 vCPUs (AMD EPYC)."]}}